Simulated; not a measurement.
{"formula": "KNaTe", "space_group": "Pnma", "property": "self-trapping of a carrier as a small polaron", "of": {"carrier": "electron"}, "method": {"name": "r²SCAN+rVV10 supercell at one k-point, searched from several distortions in PBEsol, with the carrier's self-interaction avoided by taking its energy from an orbital of the distorted, neutral cell and its forces from a run with a twentieth of it", "program": "VASP 6.6.1, with our DFT code for the permittivities", "known_error": "In 34 cases in oxides and halides, of which only three were free holes, it agreed with measurement on whether a carrier traps itself."}, "notes": ["A starting distortion around a single atom was calculated for K and Na, and for no other element.", "The values leave out spin–orbit coupling.", "The remaining notes are on the crystal's structure and ground state.", "The gap in r²SCAN+rVV10 is typically 20 to 30% too narrow, by our tests.", "With spin–orbit coupling a gap in r²SCAN+rVV10 is usually too narrow, so it needn't be nearer the real one than the gap without."], "values": {"trapping_energy_eV": 0.0}, "structure": {"cell": {"a": 8.491, "b": 5.106, "c": 9.186}, "sites": [["K", "4c", 0.0113, 0.25, 0.1892], ["Na", "4c", 0.1473, 0.25, 0.5747], ["Te", "4c", 0.2767, 0.25, 0.8952]], "relaxed_in": "r²SCAN+rVV10", "starting_structure": "a measured one from the Crystallography Open Database"}, "ground_state": {"method": "r²SCAN+rVV10", "program": "our DFT code", "energy_above_hull_meV_per_atom": 0, "magnetic_order": "none"}, "notes_on_the_results": {"notes": ["The supercell has 48 atoms, and its images lie 12.5 Å apart. In that cell, at one k-point, VASP relaxed three starting distortions with PBEsol, in which none bound the electron, and then the likeliest of them with r²SCAN+rVV10. In r²SCAN+rVV10, at that k-point, the undistorted cell's lowest empty orbital is 44% on Te, 44% on K and 11% on Na, counting only what lies within spheres about the atoms, which would miss much of it if it is s-like.", "No self-trapped electron was found. From the likeliest starting structure it spread through the cell in both functionals, even when the forces that it exerts on the atoms were artificially increased. So the trapping energy is given as 0. A large polaron, wider than the cell, isn't ruled out.", "The remaining notes are on the crystal's structure and ground state.", "An estimate puts this formula's other structure higher. It rests on a stored DFT result in our DFT code's r²SCAN, shifted by a fit to the scale of our DFT code's r²SCAN+rVV10. Only the shift depends on a structure that a learned potential relaxed."]}, "run_times": {"this_property": ["Our DFT code, r²SCAN single point, 2 runs (12 atoms): 6 s (24 k-points) and 15 s (90 k-points) on 4 vCPUs (Intel Xeon).", "Our DFT code, r²SCAN single point with band energies (12 atoms, 24 k-points, bands at 54 k-points): 7 s on 16 vCPUs (Intel Xeon).", "Our DFT code, r²SCAN single point with band energies (12 atoms, 24 k-points, bands at 4 k-points): 9 s on 4 vCPUs (Intel Xeon).", "Our DFT code, r²SCAN DFPT Γ-point phonons, permittivity and Born charges with their ground state (12 atoms, 54 k-points, 360-point k-mesh for the field's response in a reduced basis): 7.0 min on 16 vCPUs (Intel Xeon)."]}}